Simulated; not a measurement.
{"formula": "Ni7PtAs2", "space_group": "I4/mmm", "property": "magnetic ground state among collinear orders", "method": {"name": "r²SCAN", "program": "dft", "known_error": "On metals of V to Ni other than oxides and halides in our tests, it told rightly whether a magnet has a net moment or is an antiferromagnet in 82 of 96, made strong magnets' net moments 14% too large on average, and gave moments to 13 of 22 that have no magnetic order. Its competing phases and elements may have used any of our builds. Put on one zero, their energies agreed within 0.13 meV per atom in nine of ten, but about one magnetic run in fifty ended in another state."}, "notes": ["The moments are spins alone, and a site's is that within a sphere whose radius is about 0.4 of its atom's shortest bond.", "A label such as Ni1 counts that element's sites, in the structure's order.", "The values with spin–orbit coupling rest on a further run, with no atom moved and the spins started along c. All the others leave it out.", "Plain r²SCAN's moments in the antiferromagnetic metals that we tested were about right where the measured ones are large, but 1 to 2 μB too high where those are about 2 μB or less. Plain r²SCAN also gives moments, small or large, to many metals that have no magnetic order."], "caution": "Some of these results are doubtful; see the notes after them.", "values": {"magnetic_order": "antiferromagnetic", "kind_of_order_is_decided_in_this_method": true, "net_moment_μB_per_formula_unit": 0.0, "site_moments_μB": {"Ni1": [0.56, -0.56]}, "with_spin_orbit": {"sizes_of_spin_moments_μB": {"Ni": {"from": 0.0, "to": 0.22}}}, "without_it_on_the_same_k_points": {"sizes_of_spin_moments_μB": {"Ni": {"from": 0.0, "to": 0.56}}}, "list_of_orders": [{"order": "the ground state's order (spins opposed in half of the Ni1–Ni1 pairs at 3.64 Å)", "energy_meV_per_magnetic_atom": -12.5}, {"order": "parallel spins (0.2 μB on Ni)", "energy_meV_per_magnetic_atom": 0}, {"order": "no moments", "energy_meV_per_magnetic_atom": 2.6}]}, "structure": {"cell": {"a": 3.638, "c": 19.066}, "sites": [["Ni", "2a", 0, 0, 0], ["Ni", "4d", 0, 0.5, 0.25], ["Ni", "8g", 0, 0.5, 0.0961], ["Pt", "2b", 0, 0, 0.5], ["As", "4e", 0, 0, 0.1717]], "relaxed_in": "r²SCAN", "starting_structure": "a calculated one from the Alexandria database"}, "ground_state": {"method": "r²SCAN", "program": "dft", "energy_above_hull_meV_per_atom": 66}, "notes_on_the_results": {"notes": ["By their coarse meshes of k-points, the list's energies can be several meV off.", "Spins are opposed in half of the Ni1–Ni1 pairs at 3.64 Å and in all at 5.14 Å. The spins form alternating (101) layers, 3.6 Å apart.", "This is the lowest state found from five collinear starts. The list's distances and energies, per magnetic atom, are from rougher runs with fewer k-points, on the structure relaxed from parallel spins. With the two compared states relaxed and with the full k-points, this state lies 11.1 meV per magnetic atom below parallel spins. The atoms that count as magnetic here are 1/7 of the Ni."]}}